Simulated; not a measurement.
{"formula": "CaSn3Se4", "space_group": "Pm", "property": "refractive index and optical absorption", "method": {"name": "r²SCAN+rVV10 by independent particles, moved to HSE06's gap, without excitons, local fields, phonons or spin–orbit coupling", "program": "dft", "known_error": "In our tests on 54 crystals with direct gaps over 1.2 eV, it missed the refractive index measured below the gap by 3% on average, while Abbe numbers were about a quarter too high, and absorption near the edge was often only half the measured."}, "notes": ["Coordinates of k are in the reciprocal axes of the conventional cell."], "caution": "Some of these results are doubtful; see the notes after them.", "structure": {"cell": {"a": 4.314, "b": 4.197, "c": 11.948, "beta": 96.36}, "sites": [["Ca", "1a", 0, 0, 0], ["Sn", "1a", 0.1027, 0, 0.5094], ["Sn", "1b", 0.4648, 0.5, 0.7503], ["Sn", "1b", 0.5771, 0.5, 0.2527], ["Se", "1a", 0.1198, 0, 0.2547], ["Se", "1a", 0.8923, 0, 0.7557], ["Se", "1b", 0.4962, 0.5, 0.9849], ["Se", "1b", 0.6787, 0.5, 0.4835]], "relaxed_in": "r²SCAN+rVV10", "starting_structure": "a calculated one from the Open Quantum Materials Database"}, "values": {"refractive_index_at_long_wavelengths": 4.09, "electronic_permittivity": 16.7, "refractive_index_at_589_nm": 4.62, "refractive_index_at_589_nm_by_polarisation": {"at 25° from c": 4.02, "along b": 4.96, "at 19° from a": 4.84}, "birefringence_at_long_wavelengths": 0.505, "birefringence_at_589_nm": 0.94, "abbe_number": null, "onset_of_direct_absorption_at_1_per_μm_eV": 0.8, "onset_above_band_gap_eV": 0.18, "onset_of_direct_absorption_at_10_per_μm_eV": 1.41, "direct_absorption_at_589_nm_per_μm": 42, "efficiency_of_an_ideal_solar_cell_0.5_μm_thick_by_direct_absorption_percent": 17.7}, "ground_state": {"method": "r²SCAN+rVV10", "program": "dft", "energy_above_hull_meV_per_atom": 43, "magnetic_order": "none"}, "notes_on_the_results": {"notes": ["Every transition is moved up by 0.16 eV, which makes the least direct gap 0.76 eV, as in HSE06. The band gap in HSE06 is 0.62 eV, and without phonons nothing is absorbed between the two.", "The transition across r²SCAN+rVV10's least direct gap, at a point near k = (0.46, 0, −0.34), is allowed: its Kane energy 2|p|²/m is 1.40 eV, as a mean over polarisations.", "The polarisations' onsets lie close together: their spread, from where one reaches 1 per μm to where all do, is 0.08 eV.", "Up to 8 eV, the mean ε₂, smoothed by 0.1 eV, has a peak of 19 at 2.3 eV.", "Light of 589 nm lies above the direct gap, so the index there is the real part of a complex one, which we haven't tested and which can change fast with the wavelength. The mean index doesn't rise from 656 nm to 486, where it is 4.65 and 3.75, so it has no Abbe number.", "Sunlight (AM1.5G) offers 61.4 mA/cm² above the band gap of 0.62 eV, of which a film 500 nm thick on a mirror, with no reflection at its front, absorbs 55.0 by direct transitions. With only the radiative loss of a perfect absorber with that gap, a film's efficiency would be 17.7%.", "Spin–orbit coupling, which is left out, narrows the least direct gap by 0.09 eV, and may move the onsets by as much.", "The onsets share the error of HSE06's gap. In our tests on 27 semiconductors to which it gave under 1 eV, HSE06 missed the measured gap by 0.2 eV on average.", "The remaining notes are on the crystal's structure and ground state.", "In r²SCAN+rVV10, a gap as narrow as this crystal's is often half the real one, or less."]}, "run_times": {"this_property": ["HSE06 single point with band energies (8 atoms, 98 k-points, bands at 12 k-points): 43 s on 16 vCPUs (AMD EPYC).", "r²SCAN+rVV10 single point with independent-particle optics (8 atoms, 168 k-points, 84-point k-mesh for the optics, 103 bands, k·p interpolation between the k-points): 92 s on 4 vCPUs (AMD EPYC).", "r²SCAN+rVV10 single point with independent-particle optics (8 atoms, 168 k-points, 1 k-point for the optics, 18 empty bands): 58 s on 4 vCPUs (AMD EPYC).", "Together these used 21 vCPU-minutes."]}}